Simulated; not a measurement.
{"formula": "ZnSb2H4F16", "space_group": "P-1", "property": "Mössbauer parameters", "of": {"nucleus": "121Sb"}, "method": {"name": "r²SCAN+rVV10", "program": "dft", "known_error": "In our tests its isomer shifts missed 16 measured ones by 0.5 mm/s on average, and its quadrupole couplings missed 83 measured ones of various elements, three of them Sb's, by 10% in the median."}, "notes": ["The parameters are for atoms at rest. Velocities are for the γ ray of 37.13 keV. The coupling is eQVzz, for the ground level's tabulated quadrupole moment Q of −543 mb (Stone, IAEA, INDC(NDS)-0833, 2021).", "The isomer shift is against InSb, from the density at the nucleus by a straight line that is fitted to the measured shifts of 16 sites. In our tests that line put InSb itself at +0.47 mm/s, and not at zero. How well it ranks similar crystals hasn't been tested.", "Spin–orbit coupling is left out, which can move the gradients at and beside Sb. In our tests it moved some heavy elements' by next to nothing, and Bi's in Bi₂Se₃ by over half.", "The remaining notes are on the crystal's structure and ground state.", "The gap of a halide in r²SCAN+rVV10 is typically 25 to 35% too narrow, by our tests."], "structure": {"cell": {"a": 4.983, "b": 5.897, "c": 8.991, "alpha": 96.24, "beta": 94.58, "gamma": 91.13}, "sites": [["Zn", "1a", 0, 0, 0], ["Sb", "2i", 0.4517, 0.6902, 0.7432], ["H", "2i", 0.028, 0.7643, 0.4632], ["H", "2i", 0.0819, 0.792, 0.2396], ["F", "2i", 0.0591, 0.1832, 0.6249], ["F", "2i", 0.1553, 0.7889, 0.1412], ["F", "2i", 0.1225, 0.6727, 0.6178], ["F", "2i", 0.2253, 0.2611, 0.1204], ["F", "2i", 0.3054, 0.9461, 0.8645], ["F", "2i", 0.3019, 0.5039, 0.8713], ["F", "2i", 0.3976, 0.5592, 0.3628], ["F", "2i", 0.405, 0.1016, 0.3727]], "relaxed_in": "r²SCAN+rVV10", "starting_structure": "a guess, made by putting other elements into another crystal's structure, and relaxing or resizing it with learned potentials"}, "values": {"sites": {"Sb": {"isomer_shift_mm_per_s": 9.84, "quadrupole_coupling_mm_per_s": 5.0, "Vzz_1e21_V_per_m2": -11.4, "asymmetry": 0.56, "Vzz_axis": "towards a neighbouring F"}}}, "ground_state": {"method": "r²SCAN+rVV10", "program": "dft", "energy_above_hull_meV_per_atom": 0, "magnetic_order": "none"}, "notes_on_the_results": {"notes": ["By Löwdin's projections, Sb's valence shell holds 0.88 s and 1.45 p electrons, of which the p orbital along the axis of Vzz holds 0.48 electrons, and the two across it 0.49 each on average. These counts move charge from anions to cations, so they compare only between sites with like neighbours, and to about 0.03 electron. In our tests an imbalance of under 0.2 electron followed the gradient poorly. In a few test crystals an s electron was worth about −19 mm/s of shift, and a p electron +1."]}, "run_times": {"this_property": ["r²SCAN+rVV10 single point with electric field gradients (23 atoms, 168 k-points): 21 s on 16 vCPUs (Intel Xeon).", "r²SCAN+rVV10 single point (23 atoms, 168 k-points): 17 s on 16 vCPUs (AMD EPYC).", "Together these used 10 vCPU-minutes."]}}